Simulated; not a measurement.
{"material": "Au on InP(110)", "family": "semiconductors under one contact", "design": {"semiconductor": "InP", "face": "(110)", "contact": "Au"}, "name": "Au on InP(110)", "semiconductor": "InP", "semiconductor_face": "(110)", "contact": "Au", "contact_structure": "fcc", "contact_space_group": "Fm-3m", "spin": "none, so any magnetic order is left out", "terminating_element": null, "segregated_element": null, "method": "Periodic cells of alternating semiconductor and contact, each with two interfaces and its own orientation of the contact, which takes the strain. The learned potential PET-MAD chose each cell's endings and arrangement. Our DFT code then relaxed all but the semiconductor's middle in r²SCAN (PAW, 480 eV). A barrier joins r²SCAN's Fermi level to the bulk's HSE06 band edges through the electrostatic potential in that middle, with spin–orbit coupling in the valence edge. It and the interface energy are means of the cell's two interfaces. The interface energy is against the bulk semiconductor and the strained contact, whose strain energy is the learned potential's, at the chemical potentials given, which are in the middle of any range that is left free, and against the pure element for any added atoms. That with no reservoir has each cell at the potentials that favour it least, of those that the two crystals allow. A relaxation has settled once its forces are under 0.12 eV/Å and the next step promises under 0.03 eV, or once they are under 0.35 eV/Å and two steps have gained under 0.03 eV.", "check_against_measurements": {"summary": "The calculated electron barriers were compared with 84 published values, for cleanly laid metals and a few silicides on 16 semiconductors, and their difference between two semiconductors under one contact was 0.42 eV off (root mean square), or 0.38 eV without two partly finished cases. Diamond, SiC, GaN and ZnO were then set aside, as their barriers had been 0.6 to 1.2 eV off in separate checks of changing the contact, and on the other eleven it was 0.30 eV off, against 0.58 eV for predicting none, with barriers that were 0.16 eV too low on average, and nearly 0.4 eV on ZnS, ZnTe and CdTe. The difference between two contacts on one III–V crystal was worse than predicting none, and so was that between two nitrides or other such compounds on Si or Ge. On Ge, counting a later comparison, six of the seven contacts that were calculated under 0.35 eV measure 0.49 to 0.60. The ordered alloys, InAs, GaSb, AlSb, AlP, BP, BAs, BeTe, CdSe, the polar faces of CdS, compound contacts on any of these but Si and Ge, hole barriers, interface energies and the effect of changing the face are unchecked.", "properties": {"electron barrier": {"bar": "missed, with an error in a change of 0.42 eV, against a bar of 0.40 and 1.50 for predicting no change, once two partly finished cases are counted", "least_change_taken_as_resolved": "0.45 eV"}}, "failed": {"a barrier's change between two contacts on one III–V crystal": "an error in a change of 0.22 eV, against a bar of 0.40 and 0.17 for predicting no change", "a barrier's change between two nitrides or other such compounds on Si or Ge": "an error in a change of 0.36 eV, against a bar of 0.40 and 0.26 for predicting no change"}}, "notes": ["every interface is clean and at 0 K; the search lets the outer 3 to 4 Å of each crystal mix, which for a reactive metal can take up most or all of the contact, as that may be only 11 Å thick", "the search is short and can miss the lowest arrangement, and the barriers have no image lowering or band bending", "the k-mesh is shifted to leave out the zone's centre, so states at a band's very edge aren't sampled; a negative barrier means that the Fermi level lies in the band, and its size is rough", "VASP supplied the band edges' small steps from the k-mesh to the true extrema, and the spin–orbit shift"], "electron_barrier_eV": 0.53, "hole_barrier_eV": 0.81, "hse06_band_gap_eV": 1.34, "interface_energy_J_per_m2": 0.51, "interface_energy_with_no_reservoir_J_per_m2": 0.63, "values_are": "means over the cells", "cells_without_a_result": 0, "barrier_standard_error_eV": 0.07, "barrier_standard_error_is": "from the 0.14 eV by which such a contact's cells usually scatter", "chemical_potentials_against_the_elements_eV": {"In": -0.38, "P": -0.38, "Au": 0.0}, "cells": [{"contact_face": "(110)", "contact_strains_percent": [1.2, 1.2], "area_angstrom2": 49.3, "formula": "Au36In26P22", "electron_barrier_eV": 0.62, "hole_barrier_eV": 0.72, "interface_energy_J_per_m2": 0.4, "k_mesh": [4, 4, 1], "largest_force_eV_per_angstrom": 0.027, "relaxation_settled": true, "thickest_mixed_layer_angstrom": 0.0, "contact_atoms": 36, "contact_atoms_over_3.6_angstrom_from_the_semiconductors": 24, "structure_from_the_learned_potential": {"lattice_angstrom": [[4.174, 5.904, 0.0], [-4.174, 5.904, 0.0], [-0.032, 0.001, 38.508]], "species": ["Au", "Au", "Au", "Au", "Au", "Au", "Au", "Au", "Au", "Au", "Au", "Au", "In", "In", "In", "In", "P", "P", "P", "P", "In", "In", "In", "In", "P", "P", "In", "In", "P", "P", "In", "In", "P", "P", "In", "In", "P", "P", "In", "In", "P", "P", "In", "In", "P", "P", "In", "In", "P", "P", "In", "In", "P", "P", "P", "P", "In", "In", "In", "In", "Au", "Au", "Au", "Au", "Au", "Au", "Au", "Au", "Au", "Au", "Au", "Au", "Au", "Au", "Au", "Au", "Au", "Au", "Au", "Au", "Au", "Au", "Au", "Au"], "cartesian_positions_angstrom": [[0.015, 1.49, -17.456], [0.014, 7.394, -17.456], [0.016, 4.493, -17.301], [0.017, 10.397, -17.299], [-2.07, 3.001, -16.017], [2.102, 3.004, -16.017], [2.105, 5.886, -15.79], [-2.066, 5.884, -15.789], [0.02, 1.519, -14.624], [0.018, 7.432, -14.623], [0.023, 4.624, -14.104], [0.023, 10.52, -14.104], [-2.061, 3.011, -13.269], [2.106, 3.011, -13.268], [0.008, 11.741, -11.659], [0.009, 5.838, -11.657], [2.099, 7.315, -11.333], [-2.077, 7.314, -11.333], [0.008, 10.331, -9.459], [0.008, 4.426, -9.459], [2.094, 8.863, -9.317], [2.094, 2.959, -9.317], [0.003, 11.787, -7.339], [0.003, 5.883, -7.339], [2.092, 7.357, -7.271], [-2.083, 7.356, -7.271], [-2.087, 8.855, -5.218], [-2.087, 2.952, -5.218], [0.0, 10.331, -5.218], [0.0, 4.428, -5.218], [-4.174, 5.904, -3.131], [0.0, 5.904, -3.131], [-2.087, 7.38, -3.131], [2.087, 7.38, -3.131], [-2.087, 8.855, -1.044], [-2.087, 2.952, -1.044], [0.0, 10.331, -1.044], [0.0, 4.428, -1.044], [-4.174, 5.904, 1.044], [0.0, 5.904, 1.044], [-2.087, 7.38, 1.044], [2.087, 7.38, 1.044], [-2.087, 8.855, 3.131], [-2.087, 2.952, 3.131], [0.0, 10.331, 3.131], [0.0, 4.428, 3.131], [-4.174, 5.904, 5.218], [0.0, 5.904, 5.218], [-2.087, 7.38, 5.218], [2.087, 7.38, 5.218], [-2.092, 2.995, 7.254], [2.082, 2.996, 7.253], [-0.003, 10.367, 7.359], [-0.004, 4.464, 7.358], [2.076, 7.335, 9.258], [-2.098, 7.336, 9.258], [-0.014, 5.857, 9.563], [-0.013, 11.76, 9.564], [2.081, 3.043, 11.188], [-2.091, 3.042, 11.188], [-0.004, 10.558, 12.02], [-0.005, 4.657, 12.02], [-0.007, 7.461, 12.545], [-0.007, 1.555, 12.545], [2.079, 5.9, 13.703], [-2.095, 5.9, 13.703], [2.074, 3.016, 13.937], [-2.101, 3.017, 13.937], [-0.014, 4.502, 15.218], [-0.015, 10.406, 15.218], [-0.016, 7.4, 15.376], [-0.016, 1.497, 15.376], [2.07, 5.926, 16.737], [2.07, 8.916, 16.77], [-2.105, 5.926, 16.737], [2.07, 3.012, 16.77], [-0.018, 7.412, 18.214], [-0.018, 10.38, 18.214], [-0.018, 1.508, 18.214], [-0.018, 4.476, 18.213], [2.069, 3.01, 19.657], [2.069, 5.923, 19.688], [2.069, 8.913, 19.656], [-2.105, 5.923, 19.688]]}, "structure_relaxed_in_r2scan": {"lattice_angstrom": [[4.174, 5.904, 0.0], [-4.174, 5.904, 0.0], [-0.038, 0.017, 38.437]], "species": ["Au", "Au", "Au", "Au", "Au", "Au", "Au", "Au", "Au", "Au", "Au", "Au", "In", "In", "In", "In", "P", "P", "P", "P", "In", "In", "In", "In", "P", "P", "In", "In", "P", "P", "In", "In", "P", "P", "In", "In", "P", "P", "In", "In", "P", "P", "In", "In", "P", "P", "In", "In", "P", "P", "In", "In", "P", "P", "P", "P", "In", "In", "In", "In", "Au", "Au", "Au", "Au", "Au", "Au", "Au", "Au", "Au", "Au", "Au", "Au", "Au", "Au", "Au", "Au", "Au", "Au", "Au", "Au", "Au", "Au", "Au", "Au"], "cartesian_positions_angstrom": [[0.018, 1.481, -17.426], [0.017, 7.386, -17.426], [0.018, 4.484, -17.307], [0.018, 10.388, -17.306], [-2.07, 2.979, -16.062], [2.104, 2.98, -16.062], [2.104, 5.869, -15.816], [-2.069, 5.869, -15.815], [0.018, 1.531, -14.638], [0.018, 7.438, -14.639], [0.019, 4.62, -14.098], [0.018, 10.521, -14.099], [-2.067, 2.988, -13.296], [2.105, 2.988, -13.295], [0.012, 11.741, -11.675], [0.013, 5.838, -11.673], [2.1, 7.318, -11.336], [-2.075, 7.318, -11.336], [0.009, 10.343, -9.453], [0.009, 4.439, -9.452], [2.096, 8.868, -9.315], [2.096, 2.964, -9.315], [0.005, 11.791, -7.337], [0.005, 5.887, -7.336], [2.092, 7.363, -7.272], [-2.083, 7.363, -7.272], [-2.087, 8.855, -5.218], [-2.087, 2.952, -5.218], [0.0, 10.331, -5.218], [0.0, 4.428, -5.218], [-4.174, 5.904, -3.131], [0.0, 5.904, -3.131], [-2.087, 7.38, -3.131], [2.087, 7.38, -3.131], [-2.087, 8.855, -1.044], [-2.087, 2.952, -1.044], [0.0, 10.331, -1.044], [0.0, 4.428, -1.044], [-4.174, 5.904, 1.044], [0.0, 5.904, 1.044], [-2.087, 7.38, 1.044], [2.087, 7.38, 1.044], [-2.087, 8.855, 3.131], [-2.087, 2.952, 3.131], [0.0, 10.331, 3.131], [0.0, 4.428, 3.131], [-4.174, 5.904, 5.218], [0.0, 5.904, 5.218], [-2.087, 7.38, 5.218], [2.087, 7.38, 5.218], [-2.092, 2.996, 7.252], [2.083, 2.995, 7.252], [-0.004, 10.372, 7.358], [-0.004, 4.468, 7.358], [2.08, 7.343, 9.266], [-2.095, 7.343, 9.267], [-0.008, 5.859, 9.583], [-0.008, 11.762, 9.583], [2.078, 3.01, 11.229], [-2.095, 3.009, 11.229], [-0.008, 10.551, 12.016], [-0.009, 4.648, 12.015], [-0.012, 7.46, 12.574], [-0.011, 1.555, 12.574], [2.075, 5.886, 13.744], [-2.099, 5.886, 13.745], [2.073, 2.999, 13.998], [-2.102, 2.999, 13.998], [-0.015, 4.502, 15.243], [-0.015, 10.406, 15.243], [-0.016, 7.401, 15.362], [-0.016, 1.498, 15.362], [2.07, 5.933, 16.729], [2.07, 8.908, 16.777], [-2.104, 5.933, 16.729], [2.07, 3.005, 16.777], [-0.018, 7.4, 18.188], [-0.018, 10.386, 18.19], [-0.018, 1.496, 18.188], [-0.018, 4.483, 18.189], [2.068, 3.004, 19.599], [2.068, 5.934, 19.646], [2.068, 8.908, 19.599], [-2.107, 5.933, 19.646]]}}, {"contact_face": "(110)", "contact_strains_percent": [1.2, 1.2], "area_angstrom2": 73.9, "formula": "Au54In39P36", "electron_barrier_eV": 0.53, "hole_barrier_eV": 0.81, "interface_energy_J_per_m2": 0.55, "rough_electron_barriers_at_the_semiconductors_upper_and_lower_faces_from_the_field_in_its_middle_eV": [0.61, 0.45], "k_mesh": [4, 4, 1], "largest_force_eV_per_angstrom": 0.039, "relaxation_settled": true, "thickest_mixed_layer_angstrom": 0.2, "contact_atoms": 54, "contact_atoms_over_3.6_angstrom_from_the_semiconductors": 32, "structure_from_the_learned_potential": {"lattice_angstrom": [[4.174, 5.904, 0.0], [-8.349, 5.904, 0.0], [3.701, -0.845, 39.551]], "species": ["Au", "Au", "Au", "Au", "Au", "Au", "Au", "Au", "Au", "Au", "Au", "Au", "Au", "Au", "Au", "Au", "Au", "Au", "In", "P", "In", "P", "P", "In", "P", "In", "In", "P", "P", "In", "In", "P", "P", "In", "In", "P", "In", "In", "In", "P", "P", "P", "In", "In", "In", "P", "P", "P", "In", "In", "In", "P", "P", "P", "In", "In", "In", "P", "P", "P", "In", "In", "In", "P", "P", "P", "In", "In", "In", "P", "P", "P", "P", "P", "In", "P", "In", "In", "In", "In", "P", "In", "P", "P", "P", "P", "In", "P", "In", "In", "In", "In", "Au", "In", "Au", "Au", "Au", "Au", "Au", "Au", "Au", "Au", "Au", "Au", "Au", "Au", "Au", "Au", "Au", "Au", "Au", "Au", "Au", "Au", "Au", "Au", "Au", "Au", "Au", "Au", "Au", "Au", "Au", "Au", "Au", "Au", "Au", "Au", "Au"], "cartesian_positions_angstrom": [[-4.912, 10.675, -16.325], [0.647, 3.754, -16.276], [-6.256, 5.715, -16.198], [-0.683, 7.726, -16.187], [-2.142, 2.82, -16.164], [-3.418, 6.74, -16.124], [-5.583, 8.17, -14.93], [-0.094, 1.309, -14.833], [1.353, 6.235, -14.755], [-2.765, 9.202, -14.701], [-1.357, 5.236, -14.702], [-4.172, 4.429, -14.607], [-4.899, 10.572, -13.544], [-0.762, 7.787, -13.379], [0.667, 3.736, -13.33], [-6.318, 5.778, -13.27], [-2.161, 3.002, -13.214], [-4.266, 7.96, -12.365], [-3.805, 5.147, -11.936], [-6.62, 7.998, -11.874], [0.146, 5.73, -11.549], [-2.117, 7.239, -11.51], [-2.097, 1.523, -11.379], [0.013, 0.101, -11.32], [-4.192, 4.402, -9.48], [-2.055, 8.776, -9.434], [2.086, 3.006, -9.427], [-4.108, 10.322, -9.347], [-0.038, 4.439, -9.342], [-2.111, 2.947, -9.286], [-4.181, 5.887, -7.355], [-6.242, 7.398, -7.349], [-2.098, 7.368, -7.298], [-8.316, 5.908, -7.283], [-0.006, 5.92, -7.282], [2.102, 7.349, -7.249], [-2.087, 8.855, -5.218], [-6.262, 8.855, -5.218], [-2.087, 2.952, -5.218], [-4.174, 4.428, -5.218], [-4.174, 10.331, -5.218], [0.0, 4.428, -5.218], [-4.174, 5.904, -3.131], [-4.174, 11.807, -3.131], [0.0, 5.904, -3.131], [-2.087, 7.38, -3.131], [-6.262, 7.38, -3.131], [2.087, 7.38, -3.131], [-2.087, 8.855, -1.044], [-6.262, 8.855, -1.044], [-2.087, 2.952, -1.044], [-4.174, 4.428, -1.044], [-4.174, 10.331, -1.044], [0.0, 4.428, -1.044], [-4.174, 5.904, 1.044], [-8.349, 5.904, 1.044], [0.0, 5.904, 1.044], [-2.087, 7.38, 1.044], [-6.262, 7.38, 1.044], [2.087, 7.38, 1.044], [-2.087, 8.855, 3.131], [-6.262, 8.855, 3.131], [-2.087, 2.952, 3.131], [-4.174, 4.428, 3.131], [-4.174, 10.331, 3.131], [0.0, 4.428, 3.131], [-4.174, 5.904, 5.218], [-8.349, 5.904, 5.218], [0.0, 5.904, 5.218], [-2.087, 7.38, 5.218], [-6.262, 7.38, 5.218], [2.087, 7.38, 5.218], [-4.176, 4.399, 7.262], [-4.191, 10.32, 7.288], [-2.099, 8.85, 7.307], [-0.006, 4.43, 7.315], [-6.281, 8.846, 7.327], [-2.085, 2.936, 7.334], [-4.179, 5.903, 9.304], [4.134, 5.912, 9.354], [-2.09, 7.361, 9.38], [0.005, 5.894, 9.422], [-6.276, 7.347, 9.415], [-2.11, 1.501, 9.466], [-4.202, 4.413, 11.365], [-4.231, 10.262, 11.372], [-2.11, 8.826, 11.49], [0.018, 4.378, 11.483], [-6.304, 8.734, 11.582], [-2.09, 2.916, 11.641], [-4.434, 6.047, 13.298], [4.033, 5.81, 13.44], [-1.944, 7.238, 13.623], [0.202, 5.509, 13.793], [-2.083, 1.668, 14.034], [-6.526, 7.66, 14.088], [-4.035, 8.901, 14.593], [-2.456, 4.635, 14.8], [-1.259, 9.727, 14.784], [-0.173, 3.248, 15.553], [2.261, 4.68, 15.601], [-7.466, 5.454, 15.982], [-4.669, 6.323, 16.106], [0.731, 8.33, 16.242], [-1.93, 7.256, 16.342], [-1.196, 1.062, 17.279], [0.249, 5.768, 17.394], [-6.758, 7.904, 17.322], [-4.066, 8.888, 17.468], [-2.571, 4.847, 17.664], [-5.442, 3.928, 17.653], [2.266, 4.439, 18.825], [-1.886, 7.336, 19.088], [-0.455, 3.391, 18.867], [-7.534, 5.458, 18.886], [-4.728, 6.427, 18.962], [-3.253, 2.4, 19.046], [-6.796, 7.886, 20.383], [-2.552, 4.861, 20.487], [-1.184, 0.974, 20.392], [-4.029, 8.878, 20.372], [-5.382, 3.934, 20.433], [0.235, 5.84, 20.402], [-7.487, 5.418, 21.83], [-3.242, 2.408, 21.916], [2.279, 4.42, 21.858], [-4.694, 6.392, 21.821], [-1.873, 7.332, 21.852], [-0.456, 3.436, 21.941]]}, "structure_relaxed_in_r2scan": {"lattice_angstrom": [[4.174, 5.904, 0.0], [-8.349, 5.904, 0.0], [3.714, -0.9, 39.47]], "species": ["Au", "Au", "Au", "Au", "Au", "Au", "Au", "Au", "Au", "Au", "Au", "Au", "Au", "Au", "Au", "Au", "Au", "Au", "In", "P", "In", "P", "P", "In", "P", "In", "In", "P", "P", "In", "In", "P", "P", "In", "In", "P", "In", "In", "In", "P", "P", "P", "In", "In", "In", "P", "P", "P", "In", "In", "In", "P", "P", "P", "In", "In", "In", "P", "P", "P", "In", "In", "In", "P", "P", "P", "In", "In", "In", "P", "P", "P", "P", "P", "In", "P", "In", "In", "In", "In", "P", "In", "P", "P", "P", "P", "In", "P", "In", "In", "In", "In", "Au", "In", "Au", "Au", "Au", "Au", "Au", "Au", "Au", "Au", "Au", "Au", "Au", "Au", "Au", "Au", "Au", "Au", "Au", "Au", "Au", "Au", "Au", "Au", "Au", "Au", "Au", "Au", "Au", "Au", "Au", "Au", "Au", "Au", "Au", "Au", "Au"], "cartesian_positions_angstrom": [[-4.926, 10.671, -16.317], [0.647, 3.747, -16.262], [-6.27, 5.727, -16.184], [-0.686, 7.735, -16.206], [-2.148, 2.82, -16.159], [-3.411, 6.75, -16.09], [-5.587, 8.163, -14.904], [-0.127, 1.303, -14.809], [1.328, 6.203, -14.768], [-2.758, 9.187, -14.691], [-1.363, 5.203, -14.706], [-4.181, 4.417, -14.637], [-4.892, 10.592, -13.564], [-0.771, 7.73, -13.416], [0.691, 3.699, -13.334], [-6.294, 5.748, -13.267], [-2.211, 2.965, -13.216], [-4.271, 7.977, -12.36], [-3.791, 5.134, -11.972], [-6.614, 7.977, -11.846], [0.153, 5.722, -11.571], [-2.134, 7.253, -11.523], [-2.094, 1.518, -11.36], [0.013, 0.089, -11.337], [-4.19, 4.427, -9.48], [-2.04, 8.786, -9.439], [2.09, 3.004, -9.421], [-4.11, 10.318, -9.343], [-0.031, 4.44, -9.349], [-2.117, 2.96, -9.285], [-4.175, 5.89, -7.353], [-6.243, 7.399, -7.345], [-2.092, 7.376, -7.307], [-8.317, 5.91, -7.284], [-0.006, 5.918, -7.287], [2.1, 7.354, -7.255], [-2.087, 8.855, -5.218], [-6.262, 8.855, -5.218], [-2.087, 2.952, -5.218], [-4.174, 4.428, -5.218], [-4.174, 10.331, -5.218], [0.0, 4.428, -5.218], [-4.174, 5.904, -3.131], [-4.174, 11.807, -3.131], [0.0, 5.904, -3.131], [-2.087, 7.38, -3.131], [-6.262, 7.38, -3.131], [2.087, 7.38, -3.131], [-2.087, 8.855, -1.044], [-6.262, 8.855, -1.044], [-2.087, 2.952, -1.044], [-4.174, 4.428, -1.044], [-4.174, 10.331, -1.044], [0.0, 4.428, -1.044], [-4.174, 5.904, 1.044], [-8.349, 5.904, 1.044], [0.0, 5.904, 1.044], [-2.087, 7.38, 1.044], [-6.262, 7.38, 1.044], [2.087, 7.38, 1.044], [-2.087, 8.855, 3.131], [-6.262, 8.855, 3.131], [-2.087, 2.952, 3.131], [-4.174, 4.428, 3.131], [-4.174, 10.331, 3.131], [0.0, 4.428, 3.131], [-4.174, 5.904, 5.218], [-8.349, 5.904, 5.218], [0.0, 5.904, 5.218], [-2.087, 7.38, 5.218], [-6.262, 7.38, 5.218], [2.087, 7.38, 5.218], [-4.173, 4.404, 7.265], [-4.187, 10.324, 7.291], [-2.094, 8.85, 7.311], [-0.004, 4.442, 7.323], [-6.28, 8.852, 7.326], [-2.079, 2.94, 7.331], [-4.176, 5.912, 9.304], [4.138, 5.91, 9.362], [-2.086, 7.374, 9.39], [0.013, 5.9, 9.438], [-6.277, 7.358, 9.407], [-2.101, 1.514, 9.46], [-4.196, 4.441, 11.379], [-4.222, 10.29, 11.41], [-2.103, 8.848, 11.512], [0.048, 4.4, 11.517], [-6.288, 8.732, 11.592], [-2.074, 2.954, 11.629], [-4.415, 6.094, 13.299], [3.992, 5.88, 13.464], [-1.922, 7.247, 13.643], [0.217, 5.522, 13.85], [-2.123, 1.757, 14.035], [-6.514, 7.672, 14.102], [-4.003, 8.913, 14.612], [-2.45, 4.624, 14.792], [-1.226, 9.731, 14.764], [-0.16, 3.242, 15.6], [2.284, 4.658, 15.624], [-7.477, 5.44, 15.998], [-4.7, 6.304, 16.119], [0.72, 8.342, 16.297], [-1.952, 7.237, 16.353], [-1.201, 1.051, 17.346], [0.244, 5.758, 17.38], [-6.776, 7.872, 17.388], [-4.083, 8.869, 17.463], [-2.584, 4.832, 17.656], [-5.483, 3.91, 17.627], [2.269, 4.434, 18.824], [-1.902, 7.321, 19.072], [-0.463, 3.377, 18.869], [-7.54, 5.45, 18.896], [-4.729, 6.405, 18.954], [-3.263, 2.377, 19.056], [-6.776, 7.884, 20.385], [-2.556, 4.836, 20.457], [-1.195, 0.957, 20.378], [-4.017, 8.869, 20.355], [-5.365, 3.905, 20.392], [0.222, 5.795, 20.364], [-7.464, 5.398, 21.767], [-3.251, 2.367, 21.883], [2.292, 4.394, 21.8], [-4.691, 6.352, 21.793], [-1.855, 7.295, 21.818], [-0.454, 3.415, 21.886]]}}, {"contact_face": "(100)", "contact_strains_percent": [1.2, -4.6], "area_angstrom2": 49.3, "formula": "Au40In27P26", "electron_barrier_eV": 0.51, "hole_barrier_eV": 0.82, "interface_energy_J_per_m2": 0.55, "k_mesh": [4, 4, 1], "largest_force_eV_per_angstrom": 0.061, "relaxation_settled": true, "thickest_mixed_layer_angstrom": 0.0, "contact_atoms": 40, "contact_atoms_over_3.6_angstrom_from_the_semiconductors": 28, "structure_from_the_learned_potential": {"lattice_angstrom": [[0.0, 5.904, 0.0], [-8.349, 0.0, 0.0], [-0.065, 0.185, 42.466]], "species": ["Au", "Au", "Au", "Au", "Au", "Au", "Au", "Au", "Au", "Au", "Au", "Au", "P", "In", "In", "P", "In", "In", "P", "P", "P", "P", "In", "In", "In", "In", "P", "P", "In", "In", "P", "P", "In", "In", "P", "P", "In", "In", "P", "P", "In", "In", "P", "P", "In", "In", "P", "P", "In", "In", "P", "P", "In", "P", "P", "In", "In", "P", "P", "In", "P", "In", "In", "P", "In", "Au", "Au", "Au", "Au", "Au", "Au", "Au", "Au", "Au", "Au", "Au", "Au", "Au", "Au", "Au", "Au", "Au", "Au", "Au", "Au", "Au", "Au", "Au", "Au", "Au", "Au", "Au", "Au"], "cartesian_positions_angstrom": [[0.025, 0.488, -18.035], [0.024, 3.454, -18.004], [-2.766, 0.468, -17.961], [-5.531, 0.47, -17.961], [-2.761, 3.495, -17.947], [-5.542, 3.497, -17.945], [-1.373, 1.916, -15.927], [-6.937, 1.91, -15.927], [-4.156, 2.148, -15.777], [-6.944, 4.99, -15.777], [-1.369, 4.996, -15.775], [-4.156, 5.256, -15.706], [0.018, 4.475, -13.678], [-2.089, 2.899, -13.531], [-6.224, 2.897, -13.533], [-4.157, 4.394, -13.5], [0.015, 5.898, -11.548], [-4.161, 5.916, -11.464], [-6.257, 1.457, -11.446], [-2.062, 1.456, -11.447], [0.01, 4.439, -9.423], [-4.163, 4.426, -9.376], [-6.258, 2.962, -9.381], [-2.071, 2.962, -9.382], [0.004, 5.899, -7.317], [-4.17, 5.91, -7.301], [-2.078, 1.474, -7.302], [-6.259, 1.474, -7.301], [-2.087, 2.952, -5.218], [-6.262, 2.952, -5.218], [-4.174, 4.428, -5.218], [0.0, 4.428, -5.218], [0.0, 0.0, -3.131], [-4.174, 0.0, -3.131], [-2.087, 1.476, -3.131], [-6.262, 1.476, -3.131], [-6.262, 2.952, -1.044], [-2.087, 2.952, -1.044], [0.0, 4.428, -1.044], [-4.174, 4.428, -1.044], [-4.174, 0.0, 1.044], [0.0, 0.0, 1.044], [-6.262, 1.476, 1.044], [-2.087, 1.476, 1.044], [-2.087, 2.952, 3.131], [-6.262, 2.952, 3.131], [-4.174, 4.428, 3.131], [0.0, 4.428, 3.131], [0.0, 0.0, 5.218], [-4.174, 0.0, 5.218], [-2.087, 1.476, 5.218], [-6.262, 1.476, 5.218], [-6.266, 2.956, 7.306], [-4.18, 4.424, 7.303], [-0.007, 4.425, 7.302], [-2.098, 2.954, 7.308], [-0.014, 0.032, 9.372], [-6.258, 1.457, 9.376], [-2.115, 1.462, 9.383], [-4.186, 5.878, 9.416], [-0.016, 4.315, 11.331], [-6.202, 2.886, 11.475], [-2.184, 2.89, 11.488], [-4.194, 4.463, 11.539], [-8.333, 5.401, 13.581], [-4.242, 5.318, 13.752], [-4.21, 2.23, 13.77], [-6.968, 1.939, 13.864], [-1.451, 1.91, 13.867], [-0.038, 3.676, 15.792], [-5.613, 3.661, 15.857], [-2.812, 3.653, 15.858], [-2.845, 0.624, 15.963], [-5.583, 0.631, 15.965], [-0.04, 0.684, 16.056], [-6.99, 5.074, 18.087], [-4.212, 5.076, 18.092], [-1.435, 5.07, 18.082], [-6.984, 2.167, 18.049], [-4.212, 2.157, 18.109], [-1.438, 2.165, 18.049], [-5.604, 3.613, 20.223], [-2.82, 3.612, 20.222], [-0.038, 3.605, 20.2], [-5.602, 0.672, 20.225], [-2.82, 0.672, 20.223], [-0.037, 0.669, 20.193], [-4.213, 2.158, 22.403], [-1.438, 2.144, 22.349], [-6.987, 2.145, 22.349], [-4.212, 5.102, 22.349], [-1.43, 5.092, 22.332], [-6.995, 5.093, 22.334]]}, "structure_relaxed_in_r2scan": {"lattice_angstrom": [[0.0, 5.904, 0.0], [-8.349, 0.0, 0.0], [-0.058, 0.217, 42.264]], "species": ["Au", "Au", "Au", "Au", "Au", "Au", "Au", "Au", "Au", "Au", "Au", "Au", "P", "In", "In", "P", "In", "In", "P", "P", "P", "P", "In", "In", "In", "In", "P", "P", "In", "In", "P", "P", "In", "In", "P", "P", "In", "In", "P", "P", "In", "In", "P", "P", "In", "In", "P", "P", "In", "In", "P", "P", "In", "P", "P", "In", "In", "P", "P", "In", "P", "In", "In", "P", "In", "Au", "Au", "Au", "Au", "Au", "Au", "Au", "Au", "Au", "Au", "Au", "Au", "Au", "Au", "Au", "Au", "Au", "Au", "Au", "Au", "Au", "Au", "Au", "Au", "Au", "Au", "Au", "Au"], "cartesian_positions_angstrom": [[0.021, 0.458, -17.985], [0.022, 3.45, -17.936], [-2.778, 0.458, -17.952], [-5.528, 0.46, -17.952], [-2.774, 3.483, -17.885], [-5.532, 3.484, -17.884], [-1.379, 1.88, -15.942], [-6.928, 1.877, -15.943], [-4.153, 2.161, -15.711], [-6.927, 4.967, -15.765], [-1.383, 4.97, -15.765], [-4.156, 5.298, -15.708], [0.016, 4.481, -13.703], [-2.095, 2.916, -13.567], [-6.222, 2.916, -13.566], [-4.159, 4.423, -13.518], [0.012, 5.904, -11.566], [-4.162, 5.936, -11.468], [-6.263, 1.471, -11.472], [-2.061, 1.471, -11.473], [0.009, 4.443, -9.44], [-4.166, 4.429, -9.396], [-6.262, 2.966, -9.395], [-2.07, 2.966, -9.396], [0.005, 5.898, -7.324], [-4.17, 5.908, -7.307], [-2.079, 1.478, -7.311], [-6.26, 1.478, -7.311], [-2.087, 2.952, -5.218], [-6.262, 2.952, -5.218], [-4.174, 4.428, -5.218], [0.0, 4.428, -5.218], [0.0, 0.0, -3.131], [-4.174, 0.0, -3.131], [-2.087, 1.476, -3.131], [-6.262, 1.476, -3.131], [-6.262, 2.952, -1.044], [-2.087, 2.952, -1.044], [0.0, 4.428, -1.044], [-4.174, 4.428, -1.044], [-4.174, 0.0, 1.044], [0.0, 0.0, 1.044], [-6.262, 1.476, 1.044], [-2.087, 1.476, 1.044], [-2.087, 2.952, 3.131], [-6.262, 2.952, 3.131], [-4.174, 4.428, 3.131], [0.0, 4.428, 3.131], [0.0, 0.0, 5.218], [-4.174, 0.0, 5.218], [-2.087, 1.476, 5.218], [-6.262, 1.476, 5.218], [-6.266, 2.952, 7.319], [-4.18, 4.425, 7.322], [-0.006, 4.427, 7.308], [-2.095, 2.95, 7.32], [-0.011, 0.018, 9.393], [-6.26, 1.462, 9.409], [-2.11, 1.465, 9.413], [-4.184, 5.886, 9.428], [-0.013, 4.296, 11.368], [-6.191, 2.877, 11.54], [-2.188, 2.882, 11.546], [-4.192, 4.476, 11.581], [-8.351, 5.442, 13.592], [-4.206, 5.305, 13.793], [-4.21, 2.183, 13.739], [-6.953, 1.943, 13.956], [-1.471, 1.916, 13.955], [-0.038, 3.724, 15.794], [-5.602, 3.642, 15.886], [-2.818, 3.633, 15.889], [-2.848, 0.589, 16.006], [-5.573, 0.599, 16.0], [-0.036, 0.691, 16.086], [-6.982, 5.082, 18.064], [-4.212, 5.045, 18.076], [-1.438, 5.078, 18.062], [-6.98, 2.184, 18.037], [-4.211, 2.149, 18.068], [-1.44, 2.182, 18.038], [-5.601, 3.622, 20.166], [-2.821, 3.62, 20.166], [-0.036, 3.604, 20.14], [-5.595, 0.683, 20.166], [-2.826, 0.682, 20.165], [-0.037, 0.665, 20.128], [-4.211, 2.18, 22.293], [-1.422, 2.158, 22.229], [-7.0, 2.158, 22.228], [-4.211, 5.1, 22.23], [-1.419, 5.098, 22.235], [-7.002, 5.098, 22.235]]}}, {"contact_face": "(111)", "contact_strains_percent": [6.3, -5.6], "area_angstrom2": 73.9, "formula": "Au57In41P39", "electron_barrier_eV": 0.46, "hole_barrier_eV": 0.88, "interface_energy_J_per_m2": 0.53, "k_mesh": [4, 2, 1], "largest_force_eV_per_angstrom": 0.043, "relaxation_settled": true, "thickest_mixed_layer_angstrom": 1.3, "contact_atoms": 57, "contact_atoms_over_3.6_angstrom_from_the_semiconductors": 33, "structure_from_the_learned_potential": {"lattice_angstrom": [[0.0, 5.904, 0.0], [-12.523, 0.0, 0.0], [-4.645, -1.262, 41.766]], "species": ["Au", "Au", "Au", "Au", "Au", "Au", "Au", "Au", "Au", "Au", "Au", "In", "Au", "Au", "Au", "Au", "Au", "Au", "Au", "P", "In", "P", "P", "In", "In", "In", "P", "In", "In", "P", "P", "P", "In", "P", "P", "In", "In", "In", "In", "In", "P", "P", "P", "In", "In", "In", "P", "P", "P", "In", "In", "In", "P", "P", "P", "In", "In", "In", "P", "P", "P", "In", "In", "In", "P", "P", "P", "In", "In", "In", "P", "P", "P", "P", "P", "In", "In", "P", "In", "In", "In", "In", "P", "P", "P", "P", "P", "In", "In", "P", "In", "In", "In", "P", "In", "P", "P", "Au", "Au", "Au", "Au", "Au", "Au", "Au", "Au", "Au", "In", "Au", "Au", "Au", "Au", "Au", "Au", "Au", "Au", "Au", "Au", "Au", "Au", "Au", "Au", "Au", "Au", "Au", "Au", "Au", "Au", "Au", "Au", "Au", "Au", "Au", "Au", "Au", "Au", "Au", "Au"], "cartesian_positions_angstrom": [[-11.99, 5.528, -16.306], [-4.482, 4.963, -16.134], [-11.96, 2.627, -16.254], [-6.84, 3.352, -16.105], [-2.025, 0.73, -16.217], [-6.883, 0.359, -16.077], [-9.489, 4.26, -16.077], [-2.0, 3.673, -16.156], [-9.484, 1.361, -16.076], [-4.437, 2.019, -15.888], [-0.227, 1.156, -14.044], [-7.522, 1.882, -13.863], [-2.97, 5.203, -13.873], [-7.684, 4.758, -13.745], [-10.346, 5.617, -13.784], [-0.248, 4.131, -13.754], [-2.636, 2.39, -13.637], [-10.21, 2.77, -13.559], [-5.158, 3.579, -13.137], [-6.128, 1.67, -11.611], [-4.266, 5.777, -11.545], [-2.131, 1.394, -11.523], [-10.362, 1.516, -11.49], [-12.477, 5.846, -11.501], [-8.275, 5.891, -11.373], [-2.11, 2.935, -9.472], [-0.005, 4.41, -9.405], [-10.435, 2.961, -9.393], [-6.241, 2.958, -9.385], [-4.176, 4.434, -9.372], [-8.326, 4.41, -9.33], [-2.078, 1.499, -7.329], [-0.012, 5.903, -7.312], [-6.251, 1.469, -7.308], [-10.439, 1.473, -7.306], [-4.152, 5.912, -7.297], [-8.344, 5.924, -7.275], [-10.436, 2.952, -5.218], [-6.262, 2.952, -5.218], [-2.087, 2.952, -5.218], [0.0, 4.428, -5.218], [-8.349, 4.428, -5.218], [-4.174, 4.428, -5.218], [-8.349, 0.0, -3.131], [-4.174, 0.0, -3.131], [0.0, 0.0, -3.131], [-10.436, 1.476, -3.131], [-6.262, 1.476, -3.131], [-2.087, 1.476, -3.131], [-6.262, 2.952, -1.044], [-2.087, 2.952, -1.044], [-10.436, 2.952, -1.044], [-8.349, 4.428, -1.044], [-4.174, 4.428, -1.044], [0.0, 4.428, -1.044], [-4.174, 0.0, 1.044], [0.0, 0.0, 1.044], [-8.349, 0.0, 1.044], [-6.262, 1.476, 1.044], [-2.087, 1.476, 1.044], [-10.436, 1.476, 1.044], [-2.087, 2.952, 3.131], [-10.436, 2.952, 3.131], [-6.262, 2.952, 3.131], [-4.174, 4.428, 3.131], [0.0, 4.428, 3.131], [-8.349, 4.428, 3.131], [0.0, 0.0, 5.218], [-8.349, 0.0, 5.218], [-4.174, 0.0, 5.218], [-2.087, 1.476, 5.218], [-10.436, 1.476, 5.218], [-6.262, 1.476, 5.218], [-8.353, 4.42, 7.294], [-0.006, 4.419, 7.305], [-2.097, 2.95, 7.303], [-10.443, 2.949, 7.307], [-4.178, 4.428, 7.311], [-6.262, 2.952, 7.306], [-8.354, 5.914, 9.364], [-0.012, 5.897, 9.387], [-4.185, 5.901, 9.406], [-10.456, 1.465, 9.393], [-2.092, 1.47, 9.39], [-6.263, 1.476, 9.398], [-8.376, 4.368, 11.388], [-4.185, 4.394, 11.481], [-2.086, 2.956, 11.476], [-10.478, 2.937, 11.495], [-0.008, 4.452, 11.5], [-6.283, 2.922, 11.525], [-8.374, 5.746, 13.493], [-0.056, 0.033, 13.59], [-6.305, 1.376, 13.556], [-4.191, 5.804, 13.599], [-2.142, 1.543, 13.595], [-10.384, 1.548, 13.665], [-9.453, 3.381, 15.019], [-1.876, 3.181, 15.36], [-6.976, 1.918, 15.795], [-11.927, 4.547, 15.864], [-7.013, 4.711, 15.811], [-11.748, 1.74, 15.961], [-1.748, 0.086, 16.123], [-4.26, 4.766, 16.121], [-9.441, 0.09, 16.092], [-4.218, 1.866, 16.356], [-8.446, 1.889, 18.191], [-0.784, 1.798, 18.319], [-6.024, 0.426, 18.181], [-10.861, 3.298, 18.291], [-5.978, 3.414, 18.215], [-0.766, 4.7, 18.463], [-3.211, 3.266, 18.561], [-8.446, 4.778, 18.393], [-10.894, 0.349, 18.451], [-3.253, 0.26, 18.591], [-7.449, 3.439, 20.734], [-7.443, 0.503, 20.741], [-9.911, 4.808, 20.832], [-9.89, 1.867, 20.784], [-12.341, 0.253, 20.924], [-2.287, 4.504, 20.92], [-12.35, 3.195, 20.858], [-2.263, 1.566, 20.862], [-4.994, 5.051, 20.623], [-4.984, 2.098, 20.647], [-8.272, 5.102, 23.206], [-8.278, 2.13, 23.202], [-10.705, 0.505, 23.312], [-10.732, 3.449, 23.251], [-0.708, 1.686, 23.316], [-3.252, 5.819, 23.161], [-0.721, 4.63, 23.335], [-3.253, 2.841, 23.158], [-5.808, 0.888, 23.136], [-5.809, 3.829, 23.116]]}, "structure_relaxed_in_r2scan": {"lattice_angstrom": [[0.0, 5.904, 0.0], [-12.523, 0.0, 0.0], [-4.697, -1.332, 41.773]], "species": ["Au", "Au", "Au", "Au", "Au", "Au", "Au", "Au", "Au", "Au", "Au", "In", "Au", "Au", "Au", "Au", "Au", "Au", "Au", "P", "In", "P", "P", "In", "In", "In", "P", "In", "In", "P", "P", "P", "In", "P", "P", "In", "In", "In", "In", "In", "P", "P", "P", "In", "In", "In", "P", "P", "P", "In", "In", "In", "P", "P", "P", "In", "In", "In", "P", "P", "P", "In", "In", "In", "P", "P", "P", "In", "In", "In", "P", "P", "P", "P", "P", "In", "In", "P", "In", "In", "In", "In", "P", "P", "P", "P", "P", "In", "In", "P", "In", "In", "In", "P", "In", "P", "P", "Au", "Au", "Au", "Au", "Au", "Au", "Au", "Au", "Au", "In", "Au", "Au", "Au", "Au", "Au", "Au", "Au", "Au", "Au", "Au", "Au", "Au", "Au", "Au", "Au", "Au", "Au", "Au", "Au", "Au", "Au", "Au", "Au", "Au", "Au", "Au", "Au", "Au", "Au", "Au"], "cartesian_positions_angstrom": [[-11.889, 5.582, -16.324], [-4.354, 5.118, -16.232], [-11.89, 2.672, -16.295], [-6.753, 3.395, -16.126], [-1.894, 0.838, -16.306], [-6.797, 0.49, -16.016], [-9.43, 4.287, -16.087], [-1.909, 3.767, -16.201], [-9.418, 1.397, -16.008], [-4.31, 2.111, -15.966], [-0.154, 1.225, -14.07], [-7.296, 2.063, -13.675], [-2.714, 5.431, -13.913], [-7.706, 4.832, -13.801], [-10.324, 5.589, -13.718], [-0.171, 4.144, -13.798], [-2.577, 2.544, -13.593], [-10.142, 2.723, -13.494], [-5.069, 3.984, -13.704], [-6.35, 1.339, -11.402], [-4.31, 5.685, -11.621], [-2.256, 1.408, -11.508], [-10.436, 1.473, -11.444], [-12.594, 5.884, -11.523], [-8.434, 5.746, -11.328], [-2.154, 2.926, -9.446], [-0.06, 4.405, -9.433], [-10.512, 2.925, -9.348], [-6.278, 2.898, -9.39], [-4.227, 4.4, -9.409], [-8.395, 4.314, -9.282], [-2.107, 1.478, -7.324], [-0.045, 5.88, -7.324], [-6.267, 1.453, -7.288], [-10.477, 1.439, -7.284], [-4.182, 5.888, -7.322], [-8.363, 5.91, -7.289], [-10.436, 2.952, -5.218], [-6.262, 2.952, -5.218], [-2.087, 2.952, -5.218], [0.0, 4.428, -5.218], [-8.349, 4.428, -5.218], [-4.174, 4.428, -5.218], [-8.349, 0.0, -3.131], [-4.174, 0.0, -3.131], [0.0, 0.0, -3.131], [-10.436, 1.476, -3.131], [-6.262, 1.476, -3.131], [-2.087, 1.476, -3.131], [-6.262, 2.952, -1.044], [-2.087, 2.952, -1.044], [-10.436, 2.952, -1.044], [-8.349, 4.428, -1.044], [-4.174, 4.428, -1.044], [0.0, 4.428, -1.044], [-4.174, 0.0, 1.044], [0.0, 0.0, 1.044], [-8.349, 0.0, 1.044], [-6.262, 1.476, 1.044], [-2.087, 1.476, 1.044], [-10.436, 1.476, 1.044], [-2.087, 2.952, 3.131], [-10.436, 2.952, 3.131], [-6.262, 2.952, 3.131], [-4.174, 4.428, 3.131], [0.0, 4.428, 3.131], [-8.349, 4.428, 3.131], [0.0, 0.0, 5.218], [-8.349, 0.0, 5.218], [-4.174, 0.0, 5.218], [-2.087, 1.476, 5.218], [-10.436, 1.476, 5.218], [-6.262, 1.476, 5.218], [-8.357, 4.428, 7.294], [-0.016, 4.43, 7.31], [-2.104, 2.956, 7.299], [-10.45, 2.96, 7.302], [-4.183, 4.441, 7.32], [-6.264, 2.956, 7.308], [-8.361, 5.93, 9.36], [-0.019, 5.918, 9.389], [-4.2, 5.921, 9.416], [-10.463, 1.48, 9.384], [-2.105, 1.485, 9.386], [-6.276, 1.495, 9.408], [-8.406, 4.387, 11.379], [-4.209, 4.416, 11.492], [-2.102, 2.985, 11.455], [-10.51, 2.955, 11.472], [-0.027, 4.482, 11.507], [-6.309, 2.948, 11.527], [-8.432, 5.751, 13.502], [-0.07, 0.016, 13.642], [-6.372, 1.388, 13.544], [-4.262, 5.819, 13.62], [-2.164, 1.535, 13.547], [-10.402, 1.578, 13.641], [-9.386, 3.374, 14.949], [-1.809, 3.246, 15.173], [-6.931, 1.888, 15.819], [-11.878, 4.51, 15.909], [-6.988, 4.712, 15.794], [-11.712, 1.718, 15.959], [-1.687, 0.016, 16.179], [-4.251, 4.826, 16.17], [-9.413, 0.009, 16.153], [-4.105, 1.898, 16.291], [-8.423, 1.844, 18.229], [-0.771, 1.788, 18.325], [-6.007, 0.413, 18.208], [-10.833, 3.272, 18.301], [-5.984, 3.393, 18.187], [-0.735, 4.665, 18.542], [-3.201, 3.255, 18.574], [-8.427, 4.745, 18.466], [-10.894, 0.328, 18.478], [-3.214, 0.251, 18.602], [-7.451, 3.43, 20.773], [-7.469, 0.507, 20.749], [-9.942, 4.78, 20.858], [-9.91, 1.852, 20.776], [-12.364, 0.218, 20.962], [-2.307, 4.467, 20.946], [-12.37, 3.156, 20.895], [-2.268, 1.543, 20.863], [-5.004, 5.074, 20.628], [-4.99, 2.125, 20.614], [-8.248, 5.105, 23.169], [-8.272, 2.119, 23.199], [-10.706, 0.466, 23.308], [-10.743, 3.43, 23.252], [-0.694, 1.655, 23.342], [-3.218, 5.822, 23.173], [-0.72, 4.604, 23.4], [-3.231, 2.824, 23.154], [-5.771, 0.915, 23.076], [-5.769, 3.843, 23.101]]}}], "notes_on_the_results": {"notes": ["the search could add or remove atoms at the chemical potentials given, as if from a reservoir, and the interface energy includes what that gained; had the two crystals been their only source, with pure elements left over, the same cells would give 0.63 J/m², or less if those elements reacted in turn"]}, "run_times": ["structure search with the learned potential PET-MAD, 4 runs (84 to 137 atoms): 501 to 1,002 s each on 16 vCPUs (AMD EPYC).", "r²SCAN relaxation in our DFT code, 4 runs (84 to 137 atoms): 69 to 657 s each on 16 vCPUs (AMD EPYC, Intel Xeon).", "r²SCAN single point in our DFT code (84 atoms): 185 s on 16 vCPUs (AMD EPYC).", "r²SCAN single point in our DFT code, 3 runs (93 to 137 atoms): 114 to 226 s each on 16 vCPUs (AMD EPYC)."]}